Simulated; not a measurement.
{"fragment": "HI", "formula": "HI", "covered_by": "dmpd*, 2 in the cell, or 1.3 a nm²", "abbreviations": {"dmpd": "2,4-dimethylpentadienyl, C7H11"}, "face": "Ru(0001)", "about": "Part of a network of reactions for the thermal atomic layer deposition of Ru on itself. The slab was cut from the crystal at rev-vdW-DF2's lattice (a = 2.711, c = 4.276 Å), and is 6.4 Å thick, with its lowest 50% of atoms held. In rev-vdW-DF2's tests of this slab with Cl, CO and an adatom, a finer k-mesh than the energies' moved an energy of adsorption by up to 0.01 eV (0.5%), a wider cell (where the site was the same) by 0.01 eV (0.6%), and more held layers by 0.07 eV (3.3%), where the percentages are of those energies' mean size.", "method": "Plane-wave PAW DFT in our DFT code. rev-vdW-DF2 made the structures and vibrations, from starts that learned potentials proposed, and r²SCAN+rVV10, optB88-vdW and RPBE are single points on those structures. optB88-vdW is close kin to rev-vdW-DF2, so their agreement shows little. RPBE has no dispersion, so it binds large fragments too weakly, to the slab and to each other. A star marks what is adsorbed. Energies are electronic, with no zero-point energy unless they say so. PET-MAD ran with D3 dispersion. The slab is Ru100, with its lowest 50 atoms held, in a cell of 1.59 nm² by 25 Å, with a dipole correction. Its k-mesh is 2×2 shifted for structures and 3×3 shifted for energies, which are extrapolated from a Gaussian smearing of 0.2 eV. Each energy had a search for lower electronic states. rev-vdW-DF2's also tested for a magnet, and the other methods have spin only where it found one. In a bond or a structure the slab's atoms are marked (s) and the layer's (l), and z is from the slab's highest atom under the layer alone. Atoms count as bonded within 1.22 times the sum of their covalent radii plus 0.1 Å, and hollows of different stacking aren't told apart. Wavenumbers are with the slab held still, so by the reduced mass the stretch of a bond to one of its atoms is too low, by up to about half where that atom is much the lighter. The layer is held still too, so the stretch of a heavy atom's bond to one of its light atoms can be several times too low. The layer's copies are spectators, and whatever the equation names is added to them. Every structure has that same count, which stay whole on the slab but are arranged anew, and its energy is taken against the layer alone, as its own search arranged it, which needn't be the lowest way. What is added can squeeze the spectators into the rest of a small cell, which can cost more than on a wide face at this coverage. Only a metal atom that is added, bare or in a complex, may bond to spectators, and not if one of its ligands is their like. Any other bond to one counts as another species, and so as another step. Whether such a layer would form, or last at a process's temperature, isn't tested here.", "the_layer_alone_in_rev-vdW-DF2": {"copies_by_their_bonds": {"C to 1 Ru (×3); C to 3 Ru (×2); H to 1 Ru": 2}}, "known_errors": ["Against 9 binding energies of H, O and small molecules on Ru, Rh and Ir, derived from measurements, the mean absolute error was 0.33 eV (29% of the mean size) in rev-vdW-DF2, 0.49 (43%) in r²SCAN+rVV10, 0.33 (29%) in optB88-vdW and 0.29 (25%) in RPBE. In rev-vdW-DF2, all of them were too strong. RPBE's error is mostly that of NH₃ and two alkanes, which it binds too weakly or not at all. In rev-vdW-DF2, 7 differences between them of over 0.2 eV (0.61 on average) were 25% off, and 100% had the right sign. So rev-vdW-DF2 missed our pass mark (0.2 eV and 25%, with differences under 50% off and 85% right in sign). Trends between faces are barely tested. No measured case had a halogen, a precursor or a large ligand, or was on Mo or a compound.", "That check is of clean faces. Among spectators only two values were checked, water's binding among O on Ru and CO's barrier to burning among O on Rh (with 0.44 of a layer, against the measured 0.5), and the mean absolute error was 0.18 eV (20% of the mean size) in rev-vdW-DF2, 0.33 (37%) in r²SCAN+rVV10, 0.18 (21%) in optB88-vdW and 0.27 (30%) in RPBE. These are too few for a pass.", "A lower arrangement may exist. A fragment that is no step's reactant has seldom had such a start.", "Of 161 random states and tops on covered faces, a search twice as long from another seed found one lower by over 0.1 eV for 29 (18%), by 1.12 eV at most, and only a higher one for 25. It found one for 1 of the 2 that had none.", "In 14 random cases with no spin in the narrower cells, VASP's r²SCAN+rVV10 gave the saddles' heights over their two ends within 0.008 eV of this program's on average (1.0% of their mean size), and 0.04 eV at worst."], "search": "The learned potential PET-MAD relaxed 69 starts, and then 32 changes to the lowest. Some were set aside, as it broke up (26 starts). Another learned potential relaxed the lowest again. DFT relaxed 4 of the proposed structures.", "reaction": "HI(g) → HI*", "its_energy_eV": {"covered": {"rev-vdW-DF2": -0.82, "r²SCAN+rVV10": -0.92, "optB88-vdW": -0.8, "RPBE": -0.09, "range": "0.83 eV, 126% of their mean size (0.12 eV without RPBE)", "signs": "agree"}}, "in_rev-vdW-DF2": {"bonded": "I to 3 Ru", "bonds_to_the_slab_Å": {"I1–Ru(s)": [2.71, 2.74, 3.09]}, "own_bonds_Å": {"I1–H2": 1.75}, "bader_charge_e": 0.0, "bader_charges_e": {"I1": 0.14, "H2": -0.14}, "work_function_eV": {"the_layer_alone": 3.85, "with_it": 3.7}, "wavenumbers_cm-1": "49 57 102 278 388 1451", "to_the_nearest_spectators_Å": ["H2–H(l) 2.22", "I1–H(l) 4.14"], "structure_Å": "I1 0.00 0.00 2.22; H2 -1.17 0.84 3.23; Ru(s) -1.05 -1.01 -0.10; Ru(s) 1.73 -1.02 -0.13; Ru(s) 0.33 1.36 -0.11; H(l) -3.21 1.57 2.80; H(l) -0.54 4.08 2.68"}, "notes": ["So that value says nothing of the layer's effect, and isn't given."], "doubts": ["Some of these results are doubtful; see the notes after them."], "notes_on_the_results": {"doubts": ["In rev-vdW-DF2 1 of 4 starts of HI* didn't stay as they were. The lowest of those became H* + I*, 2.32 eV below the given state, which may be short-lived."]}, "run_times": ["a search for a fragment's layers with the learned potential PET-MAD (244 atoms): 5,777 s on 16 vCPUs (AMD EPYC).", "anneals by molecular dynamics, and relaxations with a learned potential, and not DFT (136 atoms): 109 s on one shared H100.", "relaxations with a learned potential, and not DFT, 2 runs (136 to 138 atoms): 1 to 3 s each on one shared H100.", "rev-vdW-DF2 relaxation of a slab in our DFT code, 8 runs (136 to 138 atoms): 282 to 1,283 s each on 16 vCPUs (AMD EPYC, Intel Xeon).", "rev-vdW-DF2 single point on a slab in our DFT code, with a search for lower electronic states, 4 runs (136 to 138 atoms): 92 to 1,197 s each on 16 vCPUs (AMD EPYC).", "a search for a fragment's poses with the learned potential PET-MAD (102 atoms): 327 s on 16 vCPUs (Intel Xeon).", "a search for a fragment's poses among spectators with the learned potential PET-MAD (138 atoms): 408 s on 16 vCPUs (Intel Xeon).", "r²SCAN+rVV10 single point on a slab in our DFT code, with a search for lower electronic states, 2 runs (136 to 138 atoms): 361 to 489 s each on 16 vCPUs (AMD EPYC).", "optB88-vdW single point on a slab in our DFT code, with a search for lower electronic states, 2 runs (136 to 138 atoms): 145 to 147 s each on 16 vCPUs (AMD EPYC, Intel Xeon).", "RPBE single point on a slab in our DFT code, with a search for lower electronic states, 2 runs (136 to 138 atoms): 87 to 117 s each on 16 vCPUs (AMD EPYC).", "a run of our DFT code that needed more memory (138 atoms): 311 s on 16 vCPUs (AMD EPYC).", "rev-vdW-DF2 single point on a slab in our DFT code, with a search for lower electronic states (138 atoms): 571 s on 32 vCPUs (Intel Xeon).", "rev-vdW-DF2 force constants of an adsorbate by finite differences in our DFT code (138 atoms): 658 s on 16 vCPUs (Intel Xeon)."]}